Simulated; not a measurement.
{"formula": "Fr2CeAgBr6", "space_group": "Fm-3m", "property": "magnetic ground state among collinear orders", "method": {"name": "r²SCAN+U (U = 1 eV on Ce)", "program": "dft", "known_error": "On oxides and halides of Ce and uranium we have tested it on only two measured magnets, which are too few to give its error."}, "notes": ["The moments are spins alone, and a site's is that within a sphere whose radius is about 0.4 of its atom's shortest bond.", "The values with spin–orbit coupling rest on a further run, with no atom moved and the spins started along c. All the others leave it out. A small change in Ce's spin doesn't show that the coupling matters little.", "Nearly all the compounds of Fr from which the hull is built are copies of like elements' compounds, so a missing competing phase is likelier than usual.", "The electrons with a U may settle in several states, and this is the lowest that a search found in this cell. The moment on Ce is the spin alone, without the orbital moment, which opposes the spin and is usually larger.", "In our tests on UO₂, CeO₂ and CeF₃, the gap in r²SCAN+U was about 1 to 3 eV too narrow (against the measured gaps in Chen and Kaltsoyannis, J. Phys. Chem. C 126, 11426, 2022; Lukens et al., Chemical Science, 2023; and Itoh et al., Journal of Luminescence, 2009)."], "caution": "Some of these results are doubtful; see the notes after them.", "values": {"magnetic_order": "ferromagnetic", "kind_of_order_is_decided_in_this_method": false, "net_moment_μB_per_formula_unit": 1.0, "magnetisation_T": 0.031, "site_moments_μB": {"Ce": 1.01}, "with_spin_orbit": {"sizes_of_spin_moments_μB": {"Ce": 1.0}, "net_spin_moment_μB_per_formula_unit": 0.99}, "without_it_on_the_same_k_points": {"sizes_of_spin_moments_μB": {"Ce": 1.01}, "net_spin_moment_μB_per_formula_unit": 1.0}, "list_of_orders": [{"order": "spins opposed in 2/3 of the Ce–Ce pairs at 8.13 Å", "energy_meV_per_magnetic_atom": -0.2}, {"order": "spins opposed in half of the Ce–Ce pairs at 8.13 Å", "energy_meV_per_magnetic_atom": -0.1}, {"order": "parallel spins", "energy_meV_per_magnetic_atom": 0}, {"order": "no moments", "energy_meV_per_magnetic_atom": 982}]}, "structure": {"cell": {"a": 11.503}, "sites": [["Fr", "8c", 0.25, 0.25, 0.25], ["Ag", "4a", 0, 0, 0], ["Ce", "4b", 0.5, 0.5, 0.5], ["Br", "24e", 0.248, 0, 0]], "relaxed_in": "r²SCAN+U (U = 1 eV on Ce)", "starting_structure": "a guess, made by putting other elements into another crystal's structure, with its cell estimated from like compounds, by learned potentials and a fit to DFT's volumes"}, "ground_state": {"method": "r²SCAN+U", "program": "dft", "energy_above_hull_meV_per_atom": 0}, "notes_on_the_results": {"notes": ["By their coarse meshes of k-points, the list's energies can be several meV off.", "The magnetic order is undecided, since the lowest states are too close to rank with confidence. One of them has opposed spins and no net moment, and the values are for another. The spins lie 8.1 Å or more apart and hardly couple, so they would be paramagnetic at all but the lowest temperatures.", "No state is clearly lower than this one, of those found from four collinear starts. The list's distances and energies, per Ce, are from rougher runs with fewer k-points, on the structure relaxed from parallel spins. With the full k-points, and relaxed only where that promised a gain, the best other state lies 0.1 meV per Ce lower. That is so slight that parallel spins are shown by convention. In the list, the state at +982 is a metal."]}}